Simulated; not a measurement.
{"formula": "PaOSI", "space_group": "R3m", "property": "effective masses", "method": {"name": "r²SCAN+rVV10 without spin–orbit coupling or phonons, as the bare bands' conductivity masses, averaged over each edge's carriers at 300 K", "program": "The DFT code and BoltzTraP2 26.3.1"}, "notes": ["A carrier's mass is the harmonic mean over directions.", "The distance to the next band is the least at one k-point, among the states within 0.1 eV of the edge.", "In reality an actinide's 5f bands are much changed by spin–orbit coupling and by correlation, which are left out, so the figures for any edge that is made of them are only a rough guide.", "Coordinates of k are in the reciprocal axes of the conventional cell.", "The remaining notes are on the crystal's structure and ground state.", "Few compounds of Pa have been made, so a missing competing phase is likelier than usual.", "The ground state's two gaps alone don't show whether spin–orbit coupling has inverted the bands.", "Where empty 5f levels set the gap, that in r²SCAN+rVV10 can be far narrower than a hybrid functional's, and we haven't tested it against measurement.", "With spin–orbit coupling a gap in r²SCAN+rVV10 is usually too narrow, unless the bands are inverted, so it needn't be nearer the real one than the gap without."], "caution": "Some of these results are doubtful; see the notes after them.", "values": {"electron_mass_mₑ": 7.5, "electron_masses_by_direction_mₑ": {"in the ab plane": 6.8, "along c": 9.5}, "electron_density_of_states_mass_mₑ": 22, "effective_density_of_conduction_states_at_300_K_per_cm3": 2.7e+21, "conduction_bottom_at": "near k = (0, 0.24, 0.42)", "distance_to_the_next_conduction_band_eV": 0.05, "hole_mass_mₑ": 0.75, "hole_masses_by_direction_mₑ": {"in the ab plane": 0.53, "along c": 4.1}, "hole_density_of_states_mass_mₑ": 1.7, "effective_density_of_valence_states_at_300_K_per_cm3": 5.5e+19, "valence_top_at": "Γ", "distance_to_the_next_valence_band_eV": 0.0}, "structure": {"cell": {"a": 3.861, "c": 21.716}, "sites": [["Pa", "3a", 0, 0, 0], ["O", "3a", 0, 0, 0.3241], ["S", "3a", 0, 0, 0.7416], ["I", "3a", 0, 0, 0.5538]], "relaxed_in": "r²SCAN+rVV10", "starting_structure": "a calculated one from the Alexandria database"}, "ground_state": {"method": "r²SCAN+rVV10", "program": "dft", "energy_above_hull_meV_per_atom": 13, "magnetic_order": "none"}, "notes_on_the_results": {"notes": ["Two bands meet at the valence top, to within 5 meV.", "HSE06 puts the conduction bottom near k = (0.33, 0.34, 0.05), so the electrons' masses may differ from these."], "on_the_method": {"known_error": "We have no test on bands as narrow as its electrons', whose masses depend strongly on the functional, and whose real carriers often hop as small polarons."}}, "run_times": {"this_property": ["r²SCAN+rVV10 single point with band energies, 7 runs (4 atoms, 256 k-points): from 7 s (bands at 66 k-points) to 26 s (bands at 320 k-points) on 4 vCPUs (Intel Xeon), summing to 1.7 min.", "BoltzTraP2, band interpolation and Boltzmann transport (4 atoms, 6 bands, 759 irreducible k-points): 60 s on 4 vCPUs (Intel Xeon).", "Together these used 11 vCPU-minutes."]}}